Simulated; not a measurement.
{"formula": "Tl3ZnMn2F9", "space_group": "P-3m1", "property": "refractive index and optical absorption", "method": {"name": "r²SCAN+U by independent particles, moved to HSE06's gap, without excitons, local fields, phonons or spin–orbit coupling", "program": "dft", "known_error": "We have no test on magnets, and in our tests on 54 other crystals with direct gaps over 1.2 eV, it missed the refractive index measured below the gap by 3% on average."}, "notes": ["In a magnet one shift for all transitions is crude, and those within an ion's own shell, which colour many such crystals, are missing. If p, d or f levels of Tl form a band edge, spin–orbit coupling mixes them, which can brighten a weak or forbidden transition, though not one that parity forbids.", "Spin–orbit coupling, which is left out, narrows the band gap by an estimated 0.19 eV, and may move the onsets by as much.", "The onsets share the error of HSE06's gap. In our tests on 44 magnetic insulators of 3d metals, HSE06 missed the measured gap, mostly an edge of absorption, by 0.7 eV on average, and was usually too wide.", "The remaining notes are on the crystal's structure and ground state.", "In our tests on five chlorides and bromides, the gap in r²SCAN with a U was up to 1.5 eV too narrow. We have tested no fluoride, whose gap may be several eV too narrow.", "With spin–orbit coupling a gap in r²SCAN+U is usually too narrow, so it needn't be nearer the real one than the gap without.", "r²SCAN+U can choose the wrong magnetic order, or give one to a crystal that really has none."], "caution": "The crystal's structure or ground state is in some doubt; see the notes after the results.", "structure": {"cell": {"a": 5.94, "c": 7.28}, "sites": [["Tl", "1a", 0, 0, 0], ["Tl", "2d", "1/3", "2/3", 0.3354], ["Zn", "1b", 0, 0, 0.5], ["Mn", "2d", "1/3", "2/3", 0.8293], ["F", "3e", 0.5, 0, 0], ["F", "6i", 0.1631, 0.8369, 0.6617]], "relaxed_in": "r²SCAN+U (U = 1.7 eV on Mn)", "starting_structure": "a calculated one from the Alexandria database"}, "values": {"refractive_index_at_long_wavelengths": 1.78, "electronic_permittivity": 3.18, "refractive_index_at_589_nm": 1.81, "birefringence_at_long_wavelengths": 0.0, "birefringence_at_589_nm": 0.0, "abbe_number": 36, "onset_of_direct_absorption_at_1_per_μm_eV": 5.0, "onset_above_band_gap_eV": 0.46, "onset_of_direct_absorption_at_10_per_μm_eV": 5.7, "direct_absorption_at_589_nm_per_μm": 0, "efficiency_of_an_ideal_solar_cell_0.5_μm_thick_by_direct_absorption_percent": 0.0}, "ground_state": {"method": "r²SCAN+U", "program": "dft", "energy_above_hull_meV_per_atom": 0, "magnetic_order": "antiferromagnetic"}, "notes_on_the_results": {"notes": ["Every transition is moved up by 0.99 eV, which makes the least direct gap 4.54 eV, as in HSE06. That is also its band gap.", "The transition across r²SCAN+U's least direct gap, at L, is forbidden or nearly so: its Kane energy 2|p|²/m is under 0.01 eV. The first transition at that point whose mean Kane energy is 1 eV or more lies 1.13 eV higher.", "Direct absorption that is under 1 per μm, but can still matter in a thick piece, begins at the least direct gap of 4.54 eV.", "The polarisations' onsets lie close together: their spread, from where one reaches 1 per μm to where all do, is 0.05 eV.", "Up to 12 eV, the mean ε₂, smoothed by 0.1 eV, has peaks of 3.8 at 8.0 eV and 4.7 at 9.3 eV.", "The remaining notes are on the crystal's structure and ground state.", "In rougher runs, whose k-points may differ, another magnetic order lies only 0.9 meV per Mn above the one that is given, and has a gap in r²SCAN+U that is about 0.4 eV narrower."]}, "run_times": {"this_property": ["HSE06 single point with band energies (15 atoms, 36 k-points, bands at 3 k-points, spin-polarised): 1.9 min on 16 vCPUs (Intel Xeon).", "r²SCAN+U single point with independent-particle optics (15 atoms, 240 k-points, 130 bands, k·p interpolation between the k-points, spin-polarised): 75 s on 16 vCPUs (Intel Xeon).", "r²SCAN+U single point with independent-particle optics (15 atoms, 240 k-points, 1 k-point for the optics, 37 empty bands, spin-polarised): 20 s on 16 vCPUs (AMD EPYC).", "Together these used 55 vCPU-minutes."]}}